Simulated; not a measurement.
{"formula": "Gd2Zn(SO4)2(TeO3)2", "space_group": "P-1", "property": "electric field gradients and quadrupole couplings", "method": {"name": "r²SCAN", "program": "dft", "known_error": "In our tests on 74 crystals, none a known magnet or with a U, 83 quadrupole couplings lay typically 10% from the measured ones, but small ones can be far off, and in four salts with nearly degenerate d orbitals Fe's Mössbauer splittings were mostly 1.6 to 3 times too large."}, "notes": ["The gradients are for atoms at rest. Vzz is the tensor's principal value of largest size. A coupling is the size of eQVzz/h, for the isotope's tabulated quadrupole moment Q (Stone, IAEA, INDC(NDS)-0833, 2021). A site's number counts its element's sites in the structure's order.", "Spin–orbit coupling is left out, which can move the gradients at and beside Gd and Te. In our tests it moved some heavy elements' by next to nothing, and Bi's in Bi₂Se₃ by over half.", "The gradient at Gd is less sure than the known error says: in our tests on three metals, Gd's was 0.4 to 1.6 times the measured one.", "The gradients are those of the magnetic state, whose order, uneven filling of the orbitals or slight distortion can give a site a gradient or an asymmetry that the structure's symmetry forbids. Where it makes a site's atoms differ, the largest is given. An NQR line leaves out the hyperfine field of that order, which would split it.", "The remaining notes are on the crystal's structure and ground state.", "The gap in r²SCAN is typically 20 to 30% too narrow, by our tests.", "With spin–orbit coupling a gap in r²SCAN is usually too narrow, so it needn't be nearer the real one than the gap without.", "r²SCAN can choose the wrong magnetic order, or give one to a crystal that really has none."], "caution": "Some of these results are doubtful; see the notes after them.", "structure": {"cell": {"a": 5.286, "b": 7.879, "c": 8.147, "alpha": 64.13, "beta": 73.21, "gamma": 85.59}, "sites": [["Gd", "2i", 0.0813, 0.2516, 0.5167], ["Zn", "1a", 0, 0, 0], ["Te", "2i", 0.4837, 0.7293, 0.1587], ["S", "2i", 0.2363, 0.7526, 0.7522], ["O", "2i", 0.1057, 0.5912, 0.7567], ["O", "2i", 0.1281, 0.7721, 0.9303], ["O", "2i", 0.1798, 0.9218, 0.589], ["O", "2i", 0.2503, 0.924, 0.1638], ["O", "2i", 0.253, 0.5627, 0.3921], ["O", "2i", 0.2801, 0.1923, 0.7512], ["O", "2i", 0.4764, 0.2688, 0.281]], "relaxed_in": "r²SCAN", "starting_structure": "a calculated one from the Materials Project"}, "values": {"sites": {"Gd": {"Vzz_1e21_V_per_m2": -4.91, "asymmetry": 0.73, "isotope": "155Gd", "quadrupole_coupling_size_MHz": 151, "highest_NQR_line_MHz": 81.8}, "Zn": {"Vzz_1e21_V_per_m2": -4.81, "asymmetry": 0.81, "Vzz_axis": "towards a neighbouring O", "isotope": "67Zn", "quadrupole_coupling_size_MHz": 14.2, "highest_NQR_line_MHz": 3.87}, "Te": {"Vzz_1e21_V_per_m2": -48.9, "asymmetry": 0.14}, "S": {"Vzz_1e21_V_per_m2": 1.82, "asymmetry": 0.65, "isotope": "33S", "quadrupole_coupling_size_MHz": 3.05, "highest_NQR_line_MHz": 1.63}, "O1": {"Vzz_1e21_V_per_m2": 12.7, "asymmetry": 0.15, "isotope": "17O", "quadrupole_coupling_size_MHz": 7.86, "highest_NQR_line_MHz": 2.35}, "O2": {"Vzz_1e21_V_per_m2": 13.6, "asymmetry": 0.15, "isotope": "17O", "quadrupole_coupling_size_MHz": 8.43, "highest_NQR_line_MHz": 2.52}, "O3": {"Vzz_1e21_V_per_m2": 13.1, "asymmetry": 0.18, "isotope": "17O", "quadrupole_coupling_size_MHz": 8.1, "highest_NQR_line_MHz": 2.42}, "O4": {"Vzz_1e21_V_per_m2": 10.1, "asymmetry": 0.21, "isotope": "17O", "quadrupole_coupling_size_MHz": 6.27, "highest_NQR_line_MHz": 1.86}, "O5": {"Vzz_1e21_V_per_m2": 9.99, "asymmetry": 0.06, "isotope": "17O", "quadrupole_coupling_size_MHz": 6.18, "highest_NQR_line_MHz": 1.85}, "O6": {"Vzz_1e21_V_per_m2": 9.98, "asymmetry": 0.55, "isotope": "17O", "quadrupole_coupling_size_MHz": 6.18, "highest_NQR_line_MHz": 1.76}, "O7": {"Vzz_1e21_V_per_m2": 13.6, "asymmetry": 0.1, "isotope": "17O", "quadrupole_coupling_size_MHz": 8.4, "highest_NQR_line_MHz": 2.52}}}, "ground_state": {"method": "r²SCAN", "program": "dft", "energy_above_hull_meV_per_atom": 0, "magnetic_order": "ferromagnetic", "kind_of_order_is_decided_in_this_method": false}, "notes_on_the_results": {"notes": ["Where the asymmetry is near 1, Vzz's sign and axis say little.", "The remaining notes are on the crystal's structure and ground state.", "The magnetic order is undecided, since the lowest states are too close to rank with confidence."]}, "run_times": {"this_property": ["r²SCAN single point with electric field gradients (21 atoms, 140 k-points, spin-polarised): 64 s on 16 vCPUs (AMD EPYC)."]}}